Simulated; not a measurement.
{"formula": "YIn(AsO4)2", "space_group": "I-4m2", "property": "lattice thermal conductivity", "of": {"temperature_K": 600}, "method": {"name": "the phonons' Boltzmann equation with three-phonon, four-phonon and isotope scattering, and wave-like tunnelling between branches, on forces from r²SCAN", "program": "The DFT code, phono3py 4.13 and FourPhonon 1.3, with our own scripts for the force constants", "known_error": "In our test of r²SCAN near 300 K on 7 crystals with such strongly damped phonons, it was typically a factor of 1.4 from the measured value, and mostly too low."}, "notes": ["The crystal is taken as perfectly ordered, and any mixing of its elements on one kind of site, as in a solid solution, would usually lower the conductivity, and greatly if their masses differ widely.", "The conductivity is a mean over directions, for the perfect lattice as it is at 0 K, whether or not that survives to this temperature.", "The force constants were fitted to the forces in 118 randomly displaced supercells, with Born charges found by perturbation theory with r²SCAN.", "The strongest bonds set the cubic forces' share, which says little of a loosely held atom.", "The carriers' medians are weighted by the heat that each mode carries, and that of the free path needn't be the product of the other two. These medians follow whichever modes still carry the heat, so more scattering can raise them.", "Branches are counted from the lowest at each wavevector.", "The phonons' mesh has 686 wavevectors, and a listed mode's share of the heat is that of all its equivalent wavevectors together. The modes nearest Γ also stand for the longer waves that the mesh misses, so their shares, and those of the lowest frequencies, depend on the mesh.", "Tunnelling between branches is in the conductivity, and is left out of the shares of the heat and of the medians.", "An element's sites are numbered in the order in which the structure lists them.", "Wavevectors q are in the reciprocal axes of the conventional cell.", "The remaining notes are on the crystal's structure and ground state.", "The gap in r²SCAN is typically 20 to 30% too narrow, by our tests."], "caution": "Some of these results are doubtful; see the notes after them.", "structure": {"cell": {"a": 6.975, "c": 6.228}, "sites": [["Y", "2a", 0, 0, 0], ["In", "2c", 0, 0.5, 0.25], ["As", "2b", 0, 0, 0.5], ["As", "2d", 0, 0.5, 0.75], ["O", "8i", 0.1842, 0, 0.6769], ["O", "8i", 0.3198, 0, 0.0698]], "relaxed_in": "r²SCAN", "starting_structure": "a calculated one, made by putting other elements into a structure from the Materials Project or the Crystallography Open Database and relaxing it with the learned potential PET-OMat"}, "values": {"conductivity_W_per_m_K": 3.0, "conductivity_by_axis_W_per_m_K": {"a": 2.7, "b": 2.7, "c": 3.5}, "isotopically_pure_conductivity_W_per_m_K": 3.0, "conductivity_in_100_nm_grains_W_per_m_K": 2.6, "conductivity_by_axis_within_one_100_nm_grain_W_per_m_K": {"a": 2.3, "b": 2.3, "c": 3.1}, "frequency_below_which_heat_is_carried_in_100_nm_grains_cm-1": {"50%": 80, "90%": 269}, "percent_of_heat_by_the_lowest_three_branches_in_100_nm_grains": 68, "lattice_thermal_diffusivity_mm2_per_s": 1.0, "isochoric_heat_capacity_MJ_per_m3_K": 2.98, "heat_carriers": {"median_free_path_nm": 10, "median_speed_km_per_s": 3.2, "median_lifetime_ps": 3.0, "percent_of_heat_capacity_that_carries_half_the_heat": 1.0}, "frequency_below_which_heat_is_carried_cm-1": {"50%": 72, "90%": 242}, "percent_of_heat_by_frequency_cm-1": {"0 to 50": 26, "50 to 100": 42, "100 to 150": 14, "150 to 200": 6, "200 to 250": 2, "250 to 300": 3, "300 to 350": 1, "350 to 400": 1, "over 400": 5}, "percent_of_heat_by_branch": {"1": 32, "2": 21, "3": 20, "4": 2, "5": 2, "6": 3, "7 to 36": 20}, "modes_that_carry_the_most_heat": [{"branch": 3, "at": "q = (1/7, 0, 1/7)", "equivalent_wavevectors": 8, "frequency_cm-1": 72, "speed_km_per_s": 6.9, "lifetime_ps": 4.5, "percent_of_heat": 4.7}, {"branch": 1, "at": "q = (1/7, 0, 0)", "equivalent_wavevectors": 4, "frequency_cm-1": 14, "speed_km_per_s": 2.0, "lifetime_ps": 87, "percent_of_heat": 4.1}, {"branch": 2, "at": "q = (1/7, 0, 0)", "equivalent_wavevectors": 4, "frequency_cm-1": 25, "speed_km_per_s": 3.6, "lifetime_ps": 22, "percent_of_heat": 3.3}, {"branch": 1, "at": "q = (1/7, 0, 1/7)", "equivalent_wavevectors": 8, "frequency_cm-1": 30, "speed_km_per_s": 3.1, "lifetime_ps": 14, "percent_of_heat": 3.1}, {"branch": 3, "at": "q = (0, 0, 1/7)", "equivalent_wavevectors": 2, "frequency_cm-1": 61, "speed_km_per_s": 7.7, "lifetime_ps": 7.2, "percent_of_heat": 3.0}, {"branch": 3, "at": "q = (1/7, 0, 0)", "equivalent_wavevectors": 4, "frequency_cm-1": 45, "speed_km_per_s": 6.4, "lifetime_ps": 6.1, "percent_of_heat": 2.9}, {"branch": 3, "at": "q = (1/7, 1/7, 1/7)", "equivalent_wavevectors": 8, "frequency_cm-1": 80, "speed_km_per_s": 6.5, "lifetime_ps": 3.4, "percent_of_heat": 2.8}, {"branch": 2, "at": "q = (1/7, 0, 1/7)", "equivalent_wavevectors": 8, "frequency_cm-1": 41, "speed_km_per_s": 3.9, "lifetime_ps": 5.6, "percent_of_heat": 1.9}], "heat_capacity_weighted_anharmonic_linewidth_percent_of_frequency": 4.8, "cubic_forces_at_classical_thermal_displacements_percent_of_harmonic": 20, "four_phonon_percent_of_heat_carrying_phonons_scattering": 14, "tunnelling_percent_of_conductivity": 21}, "ground_state": {"method": "r²SCAN", "program": "dft", "energy_above_hull_meV_per_atom": 27, "magnetic_order": "none"}, "notes_on_the_results": {"notes": ["The conductivity would be 16% higher without four-phonon scattering, and 1% higher in the relaxation-time approximation.", "Our own correction for the longest sound waves, which phono3py's mesh samples poorly, gives 10% of the conductivity.", "The grains' walls are taken to scatter every phonon. The conductivity in grains includes 0.63 W/(m K) of tunnelling, which was calculated again with the walls' scattering added to the modes' widths. The values by axis within one grain include tunnelling.", "Tunnelling isn't calculated again for the mean values without four-phonon scattering and with one isotope of each element, but is held at 0.63 W/(m K).", "By the fitted force constants, the lowest optical mode at Γ is 81 cm⁻¹, moving the atoms mostly perpendicular to c, with 100% of its kinetic energy on O (56% on O2 and 44% on O1); and the lowest mode of the waves that double the cell, at the zone-boundary point q = (0, 0, 1), is 65 cm⁻¹, moving the atoms mostly perpendicular to c, with 32% of its kinetic energy on In, 28% on As (15% on As2 and 12% on As1), 20% on Y and 20% on O (11% on O2). A mode can be low because its atoms are heavy, so these shares needn't show which atom is held most loosely.", "At 600 K its phonons are strongly damped. Heat then also shifts their frequencies, which is left out, and can change the value by a third or more.", "A separate calculation of its harmonic spectrum, by frozen waves, found no imaginary mode at its own wavevectors."]}, "run_times": {"this_property": ["Drawing of randomly displaced supercells: 3 s on 4 vCPUs (AMD EPYC).", "r²SCAN single point, 62 runs: from 15 s (36 atoms, 2×2×2 k-mesh) to 46 s (48 atoms, 9 k-points) on 4 vCPUs (Intel Xeon), summing to 28 min.", "r²SCAN single point, 60 runs: from 6 s (60 atoms, 6 k-points) to 22 s (60 atoms, 2×2×2 k-mesh) on 16 vCPUs (Intel Xeon), summing to 13 min.", "r²SCAN DFPT permittivity and Born charges with their ground state (12 atoms, 4×4×4 k-mesh, further k-points of its own for the field's response): 41 s on 4 vCPUs (Intel Xeon).", "phono3py and FourPhonon, phonon Boltzmann transport with three-phonon scattering and randomly sampled four-phonon processes, after a fit of force constants to given forces (12 atoms, 686 three-phonon q-points): 2.9 min on 16 vCPUs (AMD EPYC).", "Together these used 6.1 vCPU-hours."]}}